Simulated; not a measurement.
{"formula": "Y2PdO4", "space_group": "Pbca", "property": "refractive index and optical absorption", "method": {"name": "r²SCAN by independent particles, moved to HSE06's gap, without excitons, local fields, phonons or spin–orbit coupling", "program": "dft", "known_error": "In our tests on 54 crystals with direct gaps over 1.2 eV, it missed the refractive index measured below the gap by 3% on average, while Abbe numbers were about a quarter too high, and absorption near the edge was often only half the measured."}, "notes": ["The onsets share the error of HSE06's gap. We have no test on such crystals, and in our tests on nine compounds of Pd, Pt or Ir without moments, none an oxide, fluoride or chloride, HSE06 missed the measured gap by 0.3 eV on average, either way."], "caution": "Some of these results are doubtful; see the notes after them.", "values": {"refractive_index_at_long_wavelengths": 2.31, "electronic_permittivity": 5.35, "refractive_index_at_589_nm": 2.55, "refractive_index_at_589_nm_by_polarisation": {"along a": 2.74, "along b": 2.78, "along c": 2.05}, "birefringence_at_long_wavelengths": 0.447, "birefringence_at_589_nm": 0.732, "abbe_number": null, "onset_of_direct_absorption_at_1_per_μm_eV": 2.64, "onset_above_band_gap_eV": 0.72, "onset_of_direct_absorption_at_10_per_μm_eV": 2.76, "direct_absorption_at_589_nm_per_μm": 0.58, "efficiency_of_an_ideal_solar_cell_0.5_μm_thick_by_direct_absorption_percent": 13.7}, "structure": {"cell": {"a": 5.54, "b": 5.563, "c": 11.919}, "sites": [["Y", "8c", 0.0089, 0.0382, 0.3416], ["Pd", "4a", 0, 0, 0], ["O", "8c", 0.1801, 0.6809, 0.9902], ["O", "8c", 0.2421, 0.211, 0.7439]], "relaxed_in": "r²SCAN", "starting_structure": "a calculated one from the Open Quantum Materials Database"}, "ground_state": {"method": "r²SCAN", "program": "dft", "energy_above_hull_meV_per_atom": 16, "magnetic_order": "none"}, "notes_on_the_results": {"notes": ["Every transition is moved up by 1.26 eV, which makes the least direct gap 2.03 eV, as in HSE06. The band gap in HSE06 is 1.92 eV, and without phonons nothing is absorbed between the two.", "The transition across r²SCAN's least direct gap, at Γ, is forbidden or nearly so: its Kane energy 2|p|²/m is under 0.01 eV. No transition at that point up to 3.0 eV higher has a mean Kane energy of 1 eV.", "Direct absorption that is under 1 per μm, but can still matter in a thick piece, begins at the least direct gap of 2.03 eV.", "Some polarisation reaches 1 per μm at 2.15 eV, and at 2.99 eV all of them do, a spread of 0.83 eV. By axis, it is first reached at 2.71 eV along a, 2.15 eV along b and 2.99 eV along c.", "Up to 9 eV, the mean ε₂, smoothed by 0.1 eV, has peaks of 5.4 at 2.9 eV, 2.7 at 4.6 eV and 4.4 at 6.5 eV.", "Light of 589 nm lies above the direct gap, so the index there is the real part of a complex one, which we haven't tested and which can change fast with the wavelength. The mean index rises by 0.3168 from 656 to 486 nm, for an Abbe number of 4.9, which doesn't count, since the crystal absorbs at or near those wavelengths.", "Sunlight (AM1.5G) offers 16.5 mA/cm² above the band gap of 1.92 eV, of which a film 500 nm thick on a mirror, with no reflection at its front, absorbs 9.3 by direct transitions. With only the radiative loss of a perfect absorber with that gap, a film's efficiency would be 13.7%. That is as uncertain as the absorption near the edge.", "The shift exceeds the gap that it corrects, so the strength of the absorption near the edge is uncertain.", "The remaining notes are on the crystal's structure and ground state.", "In our tests on compounds of Rh, Ir, Pd, Pt or Au with oxygen or a halogen, so narrow a gap in r²SCAN was typically 45 to 65% narrower than HSE06's, which may itself be too wide."]}, "run_times": {"this_property": ["HSE06 single point with band energies (28 atoms, 75 k-points, bands at 3 k-points): 70 s on 16 vCPUs (AMD EPYC).", "r²SCAN single point with independent-particle optics (28 atoms, 100 k-points, 50-point k-mesh for the optics, 269 bands, k·p interpolation between the k-points): 61 s on 16 vCPUs (AMD EPYC).", "r²SCAN single point with independent-particle optics (28 atoms, 100 k-points, 1 k-point for the optics, 96 empty bands): 24 s on 16 vCPUs (AMD EPYC).", "Together these used 41 vCPU-minutes."]}}